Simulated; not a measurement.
{"formula": "Cd3Se2S", "space_group": "Cc", "property": "second-order optical susceptibility", "method": {"name": "r²SCAN perturbation theory to third order, for the electrons at low frequency with the ions held, on the structure from r²SCAN+rVV10", "program": "The DFT code, with our own scripts for the figures over directions", "known_error": "In our tests on CdTe, ZnGeP₂, GaAs and ZnO, whose gaps in r²SCAN are under 1.5 eV, the largest entries were 1.2, 1.2, 1.35 and 3.2 times those measured with infrared light (ZnO's by Zu et al., arXiv:2304.14532), and a smaller entry was far rougher."}, "notes": ["The response has local fields but no excitons, and keeps r²SCAN's own gap, which is about 1.2 eV on its k-mesh, though a mesh can miss the band edges.", "d is half of χ⁽²⁾, in Voigt's notation with x along a, y along b and z normal to both. Symmetry, and Kleinman's at low frequency, gives the entries that aren't listed, and all change sign in the inverted crystal.", "A powder's d is Kurtz and Perry's root mean square over orientations, which ignores phase matching. The largest d is a size, without its sign.", "Miller's ratio is the powder's d over the cube of the mean linear susceptibility.", "The remaining notes are on the crystal's structure and ground state.", "The gap in r²SCAN+rVV10 is typically 20 to 30% too narrow, by our tests."], "values": {"powder_d_pm_per_V": 21.9, "largest_d_with_pump_and_harmonic_polarised_alike_pm_per_V": 30.0, "light_polarised_for_that_d": "along z", "d_pm_per_V": {"d33": -30.0, "d12": -21.1, "d11": 21.0, "d32": 15.1, "d31": 15.0, "d13": -0.06}, "refractive_indices_for_light_polarised": {"along b": 2.484, "at θ = 63° from z and φ = 0° from x": 2.485, "at θ = 27° from z and φ = 180° from x": 2.485}, "miller_ratio_pm_per_V": 0.158}, "structure": {"cell": {"a": 7.366, "b": 12.766, "c": 7.362, "beta": 109.42}, "sites": [["Cd", "4a", 0, 0.0779, 0], ["Cd", "4a", 0.0025, 0.2439, 0.5121], ["Cd", "4a", 0.0154, 0.4163, 0.0131], ["Se", "4a", 0.3802, 0.084, 0.1332], ["Se", "4a", 0.3814, 0.2524, 0.6327], ["S", "4a", 0.3809, 0.4185, 0.1338]], "relaxed_in": "r²SCAN+rVV10", "starting_structure": "a calculated one from the Alexandria database"}, "ground_state": {"method": "r²SCAN+rVV10", "program": "dft", "energy_above_hull_meV_per_atom": 3, "magnetic_order": "none"}, "run_times": {"this_property": ["r²SCAN DFPT Raman tensors and χ⁽²⁾ with their ground state (12 atoms, 3×3×3 k-mesh, 8×8×8 k-mesh for the density and further k-points of its own for the field's response): 45 min on 16 vCPUs (AMD EPYC)."]}}